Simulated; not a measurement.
{"formula": "CaIn2As2", "space_group": "P6_3/mmc", "property": "relaxed structure and formation energy", "method": {"name": "r²SCAN+rVV10", "program": "dft", "known_error": "On compounds with a large volume per atom in our tests, it missed measured formation enthalpies by 0.06 eV per atom and volumes by 1.7% on average. Its competing phases and elements may have used any of our builds. Put on one zero, their energies agreed within 0.13 meV per atom in nine of ten, but about one magnetic run in fifty ended in another state."}, "notes": ["A learned potential took the relaxation's first steps, and DFT finished it. No distortion of lower symmetry was looked for, except any that an order of spins or orbitals brings, so the crystal may be unstable against one.", "The hull is built from a list of measured and predicted phases of these elements, in the same method. Most of those were relaxed by a learned potential and then loosely by DFT, which in a few left the potential's cell as it was.", "The formation energy is relative to fcc Ca, fcc In and grey As."], "caution": "Some of these results are doubtful; see the notes after them.", "values": {"formation_energy_eV_per_atom": -0.772, "energy_above_hull_meV_per_atom": 0, "cohesive_energy_eV_per_atom": 3.5, "band_gap_eV": 0.39, "gap_is_direct": true, "least_direct_gap_eV": 0.39, "density_g_per_cm3": 5.27, "volume_Å3_per_atom": 26.45, "magnetic_order": "none", "dimensions_of_bonding": 3, "is_polar": false, "nearest_neighbours_Å": {"In–As": 2.69, "Ca–As": 3.01}, "neighbours": {"Ca": "6 As at 3.01 Å [CaAs₆ octahedron]", "In": "3 As at 2.69 Å and 1 In at 2.78 Å [InAs₃, with angles of 101°]", "As": "3 In at 2.69 Å and 3 Ca at 3.01 Å"}, "shortest_distances_of_other_pairs_Å": {"Ca–In": 3.87}, "lowest_mixture_of_other_formulas": [{"formula": "Ca3In2As4", "space_group": "Pnnm", "share_of_atoms": 0.6, "formation_energy_eV_per_atom": -1.04, "structure_is_from": "the Materials Project"}, {"formula": "InAs", "space_group": "F-43m", "share_of_atoms": 0.267, "formation_energy_eV_per_atom": -0.36, "structure_is_from": "the Materials Project"}, {"formula": "In", "share_of_atoms": 0.133}], "energy_above_that_mixture_meV_per_atom": -52}, "structure": {"cell": {"a": 4.154, "c": 17.7}, "sites": [["Ca", "2a", 0, 0, 0], ["In", "4f", "1/3", "2/3", 0.1714], ["As", "4f", "1/3", "2/3", 0.6024]], "relaxed_in": "r²SCAN+rVV10", "before_relaxation": {"source": "a calculated one, made by putting other elements into a structure from the Materials Project or the Crystallography Open Database and relaxing it with the learned potential PET-OMat", "space_group": "P6_3/mmc", "cell": {"a": 4.232, "c": 17.812}, "sites": [["Ca", "2a", 0, 0, 0], ["In", "4f", "1/3", "2/3", 0.1705], ["As", "4f", "1/3", "2/3", 0.602]]}}, "notes_on_the_results": {"notes": ["With a gap as narrow as this crystal's, r²SCAN+rVV10 can put the wrong valley lowest, as it does in Ge.", "Through its 6 As, Ca shares edges with 6 Ca and 6 In, and corners with 6 In. Through its 3 As, In shares edges with 3 Ca, and corners with 3 Ca and 6 In (In–As–In 101°).", "Another structure of this formula, one built by analogy with a form of CaGa₂As₂, in space group R-3m, lies 3 meV per atom above the crystal, which counts as a tie, and has nearly the same volume.", "The relaxed crystal is itself among the listed phases, one built by analogy with a form of SrIn₂As₂.", "No moments survive from a start with parallel spins.", "The band gap is direct, at Γ.", "In r²SCAN+rVV10, a gap as narrow as this crystal's is often half the real one, or less."]}, "run_times": {"relaxation_and_ground_state": ["r²SCAN+rVV10 single point, 4 runs (10 atoms): from 9 s (72 k-points, light settings) to 17 s (72 k-points, spin-polarised) on 4 vCPUs (AMD EPYC), summing to 50 s.", "r²SCAN+rVV10 relaxation (10 atoms, 98 k-points, 5 steps): 16 s on 4 vCPUs (AMD EPYC).", "r²SCAN+rVV10 single point with band energies (10 atoms, 128 k-points, bands at 66 k-points): 9 s on 16 vCPUs (AMD EPYC).", "r²SCAN+rVV10 single point with band energies, 2 runs (10 atoms, 128 k-points, bands at 3 k-points): 8 to 11 s each on 4 vCPUs (AMD EPYC).", "Together these used 8.1 vCPU-minutes."]}}